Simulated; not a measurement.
{"subject": "A step of wet etching: the Ge–Si bond of GeH₂(SiH₃)–SiH₃, attacked in water by OH⁻, with 2 further water molecules", "context": "The cluster is a free molecule that stands for one site of SiGe, with no lattice to hold it. The etchant is met in TMAH, KOH and ammonia baths. Clusters and etchants are crossed systematically, so this needn't be a workable etch, and one step's rate isn't a film's etch rate.", "cluster_smiles": "[SiH3][GeH2:1][SiH3:2]", "etchant_smiles": "[OH-:3]", "numbered_atoms": "1 is the centre, 2 leaves it, and 3 or an atom like it attacks. Protons on N, O, S and halogens are free to move, so the names are of the starting forms.", "total_charge": -1, "method": {"search": "A learned potential (OrbMol-v2), with a correction for the solvent that we fitted to DFT, searched at random for the complexes, intermediates and saddles, with protons passing directly or by way of the other molecules. It kept only paths on which the named etchant breaks the named bond, though a water may bind the centre too, and which leave the cluster's other bonds whole. So an attack by another of the molecules, on another bond or on a capping group may be faster. Most of that search ran on a quicker network that we taught to copy the potential, which then refined the lowest. All structures are closed shells, so no path by way of radicals, or of the solid's own electrons and holes, was searched.", "structures_and_vibrations": "B3LYP-D4 in PySCF, in a C-PCM continuum of water with SMD's radii (but at least 2 Å for metals), then converged the lowest candidates, followed each saddle downhill to both its ends by relaxations in short steps, and gave the vibrations, by differences of its forces. Its basis is def2-SVP on H to F, and def2-TZVP on heavier atoms without the main groups' f functions, with diffuse functions on N, chalcogens and halogens. Every structure, vibration and energy here is from DFT or beyond. ", "energies": "Final energies are single points by PySCF, in the def2-TZVPD basis with density fitting, in SMD's continuum of water at 25 °C, with SMD18's radii for Br and I and at least 2 Å for each metal. Elements past Kr have def2's scalar-relativistic core potentials, and there is no other relativity, no spin–orbit coupling and no counterpoise correction. The second continuum is C-PCM, with 1.2 times the van der Waals radii (1.32 Å for H, and at least 2.4 Å for metals) and no surface tensions. The values in a vacuum are on the same structures. There most ions with two or more negative charges don't bind their last electrons, which only the basis holds in. CCSD(T) is a composite estimate of its basis limit in a vacuum, with ωB97M-V's solvation energy added: Hartree–Fock in quadruple zeta, MP2's correlation extrapolated from triple and quadruple zeta (both by PySCF), and Psi4's DLPNO-CCSD(T) less its local MP2 in triple zeta, with its normal cut-offs, but for a tight one on pairs and looser ones on triples. The bases are jun-cc-pV(n+d)Z for H, B to F and Al to Cl, cc-pwCVnZ for the d block, and aug-cc-pwCVnZ less its highest diffuse shell for the heavier p block, with core potentials from Cu on. The d block's outer cores and the heavier p block's d shells are correlated, and other cores are frozen. On 14 small reactions of ours, the local approximation was 0.014 eV (0.6% of their mean size) from canonical CCSD(T) on average, and at most 0.04 eV (3%), and bound every complex a little too weakly.", "charges_and_bond_orders": "Charges, Wiberg's bond orders (both in intrinsic atomic orbitals) and frontier levels are ωB97M-V's in SMD. Atoms are numbered by their lines in that point's own structure, and angles are in degrees.", "free_energies": "A free energy adds to each method's energy the zero-point and thermal terms of a rigid rotor and harmonic oscillator, with Grimme's free-rotor entropy for soft modes, at 1 mol/L. Each state is the lowest arrangement that was found for it, with no symmetry number or entropy of conformers, so values are for one bond. Changes of conformer and of hydrogen bonds, the moves of protons away from an intermediate's centre or within the reactants' and products' complexes, and a metal's uptake of water are all taken to be fast.", "barriers_and_rates": "The barrier is the largest rise in free energy along the path, from the separate reactants, their complex, or any intermediate that is reached before that rise's top. B3LYP-D4, with estimated thermal terms, judges which minima off the path are so reached. But where such a minimum seemed deep enough to raise the barrier, and its way in lay within about 30 kJ/mol of that top, ωB97M-V at 25 °C settles it for all methods. Every method's barrier is along the path that is lowest by ωB97M-V, which needn't be its own lowest. Rates are Eyring's, with no tunnelling or recrossing. The continuum is that of pure water at 25 °C at every temperature, which is a rough stand-in for a hot or concentrated bath, and its own entropy is counted in the energy. Bringing molecules together costs a gas's entropy here, so a barrier from the separate reactants probably grows too fast with temperature, by roughly 15 kJ/mol in 100 K, and these rates give no reliable activation energy."}, "known_errors": "These calculations missed their check against measurements, in every method. On 31 measured rates of molecules in water, ωB97M-V's barriers are 13 kJ/mol (17%) off on average, which is over a hundredfold in rate. It orders 49 of 53 clearly different pairs of molecules' rates rightly, but its differences are about as far off as the measured ones are large. Against 19 etch rates of Si, Ge and their compounds, each taken as one site's barrier, it's 27 kJ/mol (30%) off, and orders only 16 of 21 clear pairs rightly, so it doesn't predict selectivities. Its 22 activation energies are 30 kJ/mol (51%) too low on average. No molecule tested an oxidation, fluoride's attack on Si, or any bond of Si or Ge but Si–O, and nothing tested HfO₂, ZrO₂, a low-k film or any III–V compound but AlN. For bonds of Ge, ωB97M-V rightly makes SiGe slower than Si in TMAH, but with a barrier 40 kJ/mol (46%) too high. That of Ge in H₂O₂ is 57 (83%) too high, which wrongly makes it slower than Si there, though it really etches far faster. Water's own path also runs in such a bath, so a barrier above water's doesn't mean that this etchant slows the step. In our own tests, three new searches in place of the one, with an earlier and less thorough way of following them up, moved 102 barriers by 4 kJ/mol (6%) on average, 13 of them by over 10, and by at most 26. Converging and vibrating the structures again in a triple-zeta basis on every atom moved 21 smaller cases' barriers by 1.2 kJ/mol (1.4%) on average, and by at most 4. The forces leave out the grid's response. Adding it, on a finer grid, moved 34 structures' free energies by 0.3 kJ/mol on average (0.4% of a typical barrier), and by at most 3.", "separate_reactants": {"about": "The zero of every level is the cluster alone at 1 mol/L, and the etchant together with its waters at 1 mol/L, each in the continuum.", "cluster": {"centre": "Ge2", "centre's_charge": 0.05, "centre's_neighbours": [{"atoms": "Ge2–Si3", "group": "SiH₃, which leaves", "length_ang": 2.391, "bond_order": 1.0, "charge": 0.44}, {"atoms": "Ge2–Si1", "group": "SiH₃", "length_ang": 2.391, "bond_order": 1.0, "charge": 0.44, "angle_from_the_leaving_atom": 111}, {"atoms": "Ge2–H7", "group": "H", "length_ang": 1.545, "bond_order": 0.97, "charge": -0.07, "angle_from_the_leaving_atom": 109}, {"atoms": "Ge2–H8", "group": "H", "length_ang": 1.545, "bond_order": 0.97, "charge": -0.07, "angle_from_the_leaving_atom": 109}], "highest_filled_eV": -9.633, "lowest_empty_eV": 1.108}, "etchant_with_its_waters": {"molecules": "OH⁻ + 2 H₂O", "highest_filled_eV": -9.597}}, "mechanism": "direct: no adduct of the new group was found to lie on the path", "lowest_path_found": [{"point": "the reactants' complex", "molecules": "GeSi₂H₈ + OH⁻ + 2 H₂O", "free_energy_at_25_C_kJ_per_mol": {"ωB97M-V": 27.9, "PBE0-D3(BJ)": 27.7, "r²SCAN-D4": 27.2, "LC-ωPBE-D3(BJ)": 28.3, "CCSD(T)": 29.3, "ωB97M-V in C-PCM": 36.6}, "energy_without_thermal_terms_by_ωB97M-V_kJ_per_mol": -19.2, "centre": "Ge2", "centre's_charge": 0.05, "centre's_neighbours": [{"atoms": "Ge2–Si3", "group": "SiH₃, which leaves", "length_ang": 2.39, "bond_order": 1.0, "charge": 0.43}, {"atoms": "Ge2–Si1", "group": "SiH₃", "length_ang": 2.39, "bond_order": 1.0, "charge": 0.44, "angle_from_the_leaving_atom": 111}, {"atoms": "Ge2–H10", "group": "H", "length_ang": 1.545, "bond_order": 0.97, "charge": -0.07, "angle_from_the_leaving_atom": 109}, {"atoms": "Ge2–H11", "group": "H", "length_ang": 1.545, "bond_order": 0.96, "charge": -0.07, "angle_from_the_leaving_atom": 110}], "imaginary_modes_counted_as_real_per_cm": ["34i"]}, {"point": "saddle 1", "what": "Between the two ends of its descents, Ge2–O4 forms and Ge2–Si3 breaks.", "unstable_mode_per_cm": "69i", "that_mode_mostly_changes": ["Ge2–Si3"], "free_energy_at_25_C_kJ_per_mol": {"ωB97M-V": 100.7, "PBE0-D3(BJ)": 102.8, "r²SCAN-D4": 103.3, "LC-ωPBE-D3(BJ)": 114.2, "CCSD(T)": 113.6, "ωB97M-V in C-PCM": 98.0}, "energy_without_thermal_terms_by_ωB97M-V_kJ_per_mol": 51.5, "centre": "Ge2", "centre's_charge": 0.46, "centre's_neighbours": [{"atoms": "Ge2–Si3", "group": "SiH₃, which leaves", "length_ang": 2.896, "bond_order": 0.49, "charge": -0.08}, {"atoms": "Ge2–Si1", "group": "SiH₃", "length_ang": 2.378, "bond_order": 0.98, "charge": 0.39, "angle_from_the_leaving_atom": 84}, {"atoms": "Ge2–O4", "group": "OH", "length_ang": 1.974, "bond_order": 0.48, "charge": -0.99, "hydrogen_bonds_accepted": 0, "angle_from_the_leaving_atom": 175}, {"atoms": "Ge2–H10", "group": "H", "length_ang": 1.537, "bond_order": 0.93, "charge": -0.11, "angle_from_the_leaving_atom": 88}, {"atoms": "Ge2–H11", "group": "H", "length_ang": 1.546, "bond_order": 0.92, "charge": -0.11, "angle_from_the_leaving_atom": 80}]}, {"point": "intermediate 1", "what": "an intermediate with the bond broken and a new group on the centre", "molecules": "GeSiH₆O + SiH₃⁻ + 2 H₂O", "free_energy_at_25_C_kJ_per_mol": {"ωB97M-V": 93.4, "PBE0-D3(BJ)": 96.0, "r²SCAN-D4": 96.0, "LC-ωPBE-D3(BJ)": 109.0, "CCSD(T)": 101.9, "ωB97M-V in C-PCM": 84.6}, "energy_without_thermal_terms_by_ωB97M-V_kJ_per_mol": 40.2, "centre": "Ge2", "centre's_charge": 0.64, "centre's_neighbours": [{"atoms": "Ge2–Si3", "group": "SiH₃, which leaves", "length_ang": 4.051, "bond_order": 0, "charge": -0.29}, {"atoms": "Ge2–Si1", "group": "SiH₃", "length_ang": 2.395, "bond_order": 0.97, "charge": 0.4, "angle_from_the_leaving_atom": 70}, {"atoms": "Ge2–O6", "group": "OH", "length_ang": 1.837, "bond_order": 0.73, "charge": -0.85, "hydrogen_bonds_accepted": 1, "angle_from_the_leaving_atom": 55}, {"atoms": "Ge2–H10", "group": "H", "length_ang": 1.54, "bond_order": 0.95, "charge": -0.09, "angle_from_the_leaving_atom": 155}, {"atoms": "Ge2–H11", "group": "H", "length_ang": 1.544, "bond_order": 0.93, "charge": -0.1, "angle_from_the_leaving_atom": 90}]}, {"point": "saddle 2", "what": "Between the two ends of its descents, H17 moves from O5 to Si3.", "unstable_mode_per_cm": "1242i", "that_mode_mostly_changes": ["O5–H17", "Si3–H17"], "free_energy_at_25_C_kJ_per_mol": {"ωB97M-V": 104.1, "PBE0-D3(BJ)": 101.1, "r²SCAN-D4": 92.6, "LC-ωPBE-D3(BJ)": 112.9, "CCSD(T)": 109.3, "ωB97M-V in C-PCM": 93.5}, "energy_without_thermal_terms_by_ωB97M-V_kJ_per_mol": 72.1, "centre": "Ge2", "centre's_charge": 0.63, "centre's_neighbours": [{"atoms": "Ge2–Si3", "group": "SiH₃, which leaves", "length_ang": 4.119, "bond_order": 0, "charge": 0.03}, {"atoms": "Ge2–Si1", "group": "SiH₃", "length_ang": 2.399, "bond_order": 0.97, "charge": 0.38, "angle_from_the_leaving_atom": 67}, {"atoms": "Ge2–O5", "group": "OH", "length_ang": 1.803, "bond_order": 0.81, "charge": -0.9, "hydrogen_bonds_accepted": 2, "angle_from_the_leaving_atom": 44}, {"atoms": "Ge2–H10", "group": "H", "length_ang": 1.548, "bond_order": 0.93, "charge": -0.12, "angle_from_the_leaving_atom": 131}, {"atoms": "Ge2–H11", "group": "H", "length_ang": 1.549, "bond_order": 0.92, "charge": -0.12, "angle_from_the_leaving_atom": 118}], "other_changing_bonds": [{"atoms": "Si3–H17", "length_ang": 1.814, "bond_order": 0.58}, {"atoms": "O5–H17", "length_ang": 1.27, "bond_order": 0.36}], "other_imaginary_modes_counted_as_real_per_cm": ["40i", "8i"]}, {"point": "the products' complex", "molecules": "GeSiH₅O⁻ + SiH₄ + 2 H₂O", "free_energy_at_25_C_kJ_per_mol": {"ωB97M-V": 26.3, "PBE0-D3(BJ)": 38.7, "r²SCAN-D4": 28.0, "LC-ωPBE-D3(BJ)": 34.0, "CCSD(T)": 29.4, "ωB97M-V in C-PCM": 27.6}, "energy_without_thermal_terms_by_ωB97M-V_kJ_per_mol": -18.0, "centre": "Ge2", "centre's_charge": 0.65, "centre's_neighbours": [{"atoms": "Ge2–Si3", "group": "SiH₄, which leaves", "length_ang": 4.29, "bond_order": 0, "charge": 0.57}, {"atoms": "Ge2–Si1", "group": "SiH₃", "length_ang": 2.405, "bond_order": 0.96, "charge": 0.36}, {"atoms": "Ge2–O5", "group": "O", "length_ang": 1.771, "bond_order": 0.91, "charge": -1.03, "hydrogen_bonds_accepted": 2}, {"atoms": "Ge2–H10", "group": "H", "length_ang": 1.56, "bond_order": 0.9, "charge": -0.14}, {"atoms": "Ge2–H11", "group": "H", "length_ang": 1.557, "bond_order": 0.91, "charge": -0.14}]}], "barrier": {"at_25_C_kJ_per_mol": {"ωB97M-V": 104.1, "PBE0-D3(BJ)": 102.8, "r²SCAN-D4": 103.3, "LC-ωPBE-D3(BJ)": 114.2, "CCSD(T)": 113.6, "ωB97M-V in C-PCM": 98.0}, "range_over_the_methods_kJ_per_mol": 16.2, "that_range_as_percent_of_ωB97M-V's_barrier": 16, "by_ωB97M-V_it_runs": "from the separate reactants to saddle 2", "its_parts_by_ωB97M-V_kJ_per_mol": {"energy_in_a_vacuum": -15.1, "the_continuum": 87.2, "zero_point_energy": -8.7, "thermal_enthalpy": 3.3, "minus_T_times_entropy": 37.4}, "the_same_rise_by_the_structures'_B3LYP-D4_kJ_per_mol": 104.2}, "rates": [{"celsius": 25, "barrier_by_ωB97M-V_kJ_per_mol": 104.1, "log10_of_the_rate_per_second_with_1_mol_per_L_of_etchant": {"ωB97M-V": -5.5, "PBE0-D3(BJ)": -5.2, "r²SCAN-D4": -5.3, "LC-ωPBE-D3(BJ)": -7.2, "CCSD(T)": -7.1, "ωB97M-V in C-PCM": -4.4}, "log10_of_the_dilute_rate_constant_from_the_separate_reactants_by_ωB97M-V_L_per_mol_s": -5.5}, {"celsius": 80, "barrier_by_ωB97M-V_kJ_per_mol": 111.9, "log10_of_the_rate_per_second_with_1_mol_per_L_of_etchant": {"ωB97M-V": -3.7, "PBE0-D3(BJ)": -3.5, "r²SCAN-D4": -3.6, "LC-ωPBE-D3(BJ)": -5.2, "CCSD(T)": -5.1, "ωB97M-V in C-PCM": -2.8}}], "net_reaction": {"about": "That bond's reaction with the neutral reagent, between separate molecules in the continuum with no explicit water, each at 1 mol/L but for water, which is pure. Against eight measured equilibria, ωB97M-V's net reactions are 28 kJ/mol (109%) too favourable for the four in which HF replaces a borate's OH, and 6 (47%) off on average for the rest.", "smiles": "O + [SiH3][GeH2][SiH3] >> [OH][GeH2][SiH3] + [SiH4]", "free_energy_at_25_C_kJ_per_mol": {"ωB97M-V": -3.8, "PBE0-D3(BJ)": 12.1, "r²SCAN-D4": 2.0, "LC-ωPBE-D3(BJ)": 5.4, "CCSD(T)": 4.0, "ωB97M-V in C-PCM": -3.7}, "energy_without_thermal_terms_by_ωB97M-V_kJ_per_mol": 14.4}, "starts_in_the_search": 8296, "series": ["Ge–SiH₃, with H or SiH₃ on the centre, in which what changes is the number of SiH₃ groups on the centre", "Ge(SiH₃)–SiH₃, with H or OH on the centre, in which what changes is the number of OH groups on the centre", "Ge(SiH₃)–SiH₃, with H or F on the centre, in which what changes is the number of F groups on the centre", "MH₂ with two M′H₃ groups, one of which leaves, in which what changes is the elements M and M′", "GeH₂(SiH₃)–SiH₃ with each etchant"], "structures_ang": {"the separate cluster": ["Si -1.481 -1.152 -0.720", "Ge -0.502 0.791 0.270", "Si 1.864 0.550 0.514", "H -1.223 -2.344 0.131", "H -2.951 -0.991 -0.875", "H -0.888 -1.396 -2.061", "H -0.806 2.025 -0.609", "H -1.141 1.042 1.655", "H 2.465 1.764 1.126", "H 2.170 -0.618 1.382", "H 2.494 0.328 -0.813"], "the reactants' complex": ["Si -1.996 0.148 2.363", "Ge -0.950 -1.132 0.636", "Si -1.300 -0.138 -1.509", "O 2.564 -1.375 -1.410", "O 2.374 1.195 -1.573", "O 1.705 1.734 0.863", "H -3.461 0.220 2.126", "H -1.765 -0.466 3.698", "H -1.452 1.530 2.378", "H -1.530 -2.564 0.637", "H 0.561 -1.251 0.936", "H -0.564 -0.867 -2.573", "H -0.859 1.280 -1.504", "H -2.751 -0.175 -1.830", "H 1.419 0.888 1.237", "H 1.647 1.437 -2.164", "H 2.465 -0.355 -1.488", "H 1.943 -1.627 -0.711", "H 1.950 1.519 -0.112"], "saddle 1": ["Si 1.647 0.294 -0.839", "Ge 0.515 -1.033 0.778", "Si -1.284 -1.615 -1.416", "O 1.681 -0.763 2.348", "O 0.080 2.618 1.724", "O -1.980 1.626 0.084", "H 2.052 -0.576 -1.976", "H 2.884 0.950 -0.321", "H 0.761 1.362 -1.368", "H -0.699 -0.522 1.570", "H 0.678 -2.567 0.690", "H -2.316 -2.644 -0.991", "H -0.540 -2.404 -2.474", "H -2.147 -0.736 -2.307", "H 2.598 -0.993 2.136", "H -0.626 2.239 1.153", "H 0.468 1.852 2.172", "H -2.061 2.165 -0.719", "H -1.710 0.746 -0.245"], "intermediate 1": ["Si -1.565 -0.037 1.740", "Ge -1.127 1.775 0.238", "Si 2.294 -0.269 0.960", "O 0.483 -2.326 -1.218", "O -1.013 -0.523 -2.794", "O 0.069 1.239 -1.050", "H -1.718 -1.300 0.977", "H -2.837 0.239 2.464", "H -0.478 -0.183 2.738", "H -2.354 2.189 -0.596", "H -0.523 3.013 0.935", "H 3.787 -0.309 0.648", "H 2.334 0.856 1.988", "H 2.263 -1.432 1.945", "H 0.924 -1.651 -0.654", "H -0.626 -0.372 -3.669", "H -0.060 -1.787 -1.834", "H -0.631 0.188 -2.215", "H 0.778 0.691 -0.603"], "saddle 2": ["Si 1.909 0.390 1.940", "Ge -0.089 -0.876 1.539", "Si 0.887 1.648 -1.566", "O -3.200 0.147 -0.423", "O -0.659 -0.615 -0.151", "O -0.690 -2.753 -1.743", "H 3.010 -0.048 1.043", "H 2.346 0.171 3.347", "H 1.685 1.846 1.749", "H 0.168 -2.391 1.727", "H -1.223 -0.449 2.504", "H 0.589 3.047 -1.078", "H 2.397 1.624 -1.507", "H 0.646 1.791 -3.053", "H -3.238 1.056 -0.093", "H -0.686 -1.954 -1.140", "H -0.008 0.307 -0.733", "H -2.245 -0.127 -0.297", "H -1.601 -2.813 -2.064"], "the products' complex": ["Si 1.808 0.001 1.972", "Ge -0.544 0.462 1.778", "Si 0.617 0.902 -2.328", "O 0.165 -2.659 -0.098", "O -1.319 -0.689 0.676", "O -3.260 0.175 -0.796", "H 2.469 -0.035 0.640", "H 2.040 -1.313 2.633", "H 2.489 1.043 2.791", "H -1.193 0.385 3.193", "H -0.758 1.919 1.272", "H 1.161 -0.454 -2.078", "H -0.820 0.804 -2.687", "H 1.358 1.526 -3.454", "H -0.411 -1.868 0.199", "H -2.845 0.509 -1.604", "H 0.773 1.736 -1.114", "H 0.750 -2.295 -0.778", "H -2.481 -0.148 -0.218"]}, "run_times": ["search by a learned potential (OrbMol-v2) plus a model of solvation, 3 runs (8 to 19 atoms): 19 to 1,517 s each on 16 vCPUs (AMD EPYC, Intel Xeon).", "convergence of saddles, with the descents to their ends, by B3LYP-D4 in C-PCM water, in PySCF, 2 runs (19 atoms): 364 to 597 s each on 8 vCPUs (AMD EPYC).", "relaxation of the lowest candidates by B3LYP-D4 in C-PCM water, in PySCF, 3 runs (19 atoms): 232 to 317 s each on 8 vCPUs (AMD EPYC, Intel Xeon).", "vibrations by B3LYP-D4 in C-PCM water, in PySCF, 5 runs (19 atoms): 204 to 332 s each on 16 vCPUs (AMD EPYC).", "relaxation of the lowest candidates by B3LYP-D4 in C-PCM water, in PySCF, 5 runs (3 to 11 atoms): 15 to 51 s each on 4 vCPUs (AMD EPYC).", "vibrations by B3LYP-D4 in C-PCM water, in PySCF, 5 runs (3 to 11 atoms): 7 to 152 s each on 4 vCPUs (AMD EPYC).", "search by a learned potential (OrbMol-v2) plus a model of solvation, 3 runs (3 to 9 atoms): 10 to 30 s each on 4 vCPUs (AMD EPYC).", "def2-TZVPD single points in PySCF, in four functionals in SMD water, and in ωB97M-V also in C-PCM and a vacuum, 10 runs (3 to 19 atoms): 18 to 382 s each on 4 vCPUs (AMD EPYC, Intel Xeon)."]}